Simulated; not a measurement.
{"formula": "Mg2Mo3O8", "space_group": "P6_3mc", "property": "surface energy and band edges", "of": {"face": "(1 0 -1 2)", "terminations": ["O, with MoO2 at 0.59 Å beneath it as cut", "O, with 2 O at 0.59 Å beneath it as cut"]}, "method": {"name": "r²SCAN+U (U = 2.7 eV on Mo) on a slab", "program": "dft"}, "notes": ["The cut isn't flat, but goes round some atoms.", "The cut breaks 8.6 Mo–O (2.08 to 2.15 Å) and 6.2 Mg–O (1.96 to 2.11 Å) bonds per nm², for the two new faces together.", "The slab's two sides differ, so its energy and stress are their means, and any pair of numbers is in the order of the terminations.", "With a U, the d or f electrons at a face may have several states, and no other was sought.", "The slab is bare and stoichiometric. A learned potential (PET-OMat) chose its cut.", "The remaining notes are on the crystal's structure and ground state.", "In our tests on oxides, the gap in r²SCAN with a U missed measured ones by 0.5 eV on average, and was about as often too wide as too narrow.", "A U works against bonds between atoms of Mo or W, and favours moments in their place: in our tests with r²SCAN, it removed the pairs of MoO₂'s measured structure, and took the real La₂Mo₂O₇ from 9 to 67 meV per atom above the hull. This crystal has such bonds, so its energy above the hull is probably too high."], "caution": "Some of these results are doubtful; see the notes after them.", "values": {"mean_surface_energy_J_per_m2": null, "ionisation_energy_eV": null, "electron_affinity_eV": null}, "structure": {"cell": {"a": 5.764, "c": 9.909}, "sites": [["Mg", "2b", "1/3", "2/3", 0], ["Mg", "2b", "1/3", "2/3", 0.4347], ["Mo", "6c", 0.1456, 0.8544, 0.6964], ["O", "2a", 0, 0, 0.0532], ["O", "2b", "1/3", "2/3", 0.8021], ["O", "6c", 0.1678, 0.8322, 0.3129], ["O", "6c", 0.4873, 0.5127, 0.5801]], "relaxed_in": "r²SCAN+U (U = 2.7 eV on Mo)", "starting_structure": "a measured one from the Crystallography Open Database", "slab": {"atoms": 156, "thickness_A": 21.1, "surface_cell": {"a": 5.76, "b": 14.07, "gamma": 90.0}}}, "ground_state": {"method": "r²SCAN+U", "program": "dft", "energy_above_hull_meV_per_atom": 68, "magnetic_order": "none"}, "notes_on_the_results": {"notes": ["As cut, the slab has an electric field inside, from a polar cut or from charge that passes between its sides, and it wasn't relaxed. Another termination of this face needn't have one. Such a field tilts a slab's levels, and makes its energy depend on its thickness. So its figures are unreliable, and none is given as a value."], "on_the_method": {"known_error": "None applies, since it gives no value."}}, "run_times": {"this_property": ["The learned potential PET-OMat, first guess at the structure, which DFT may not use (26 atoms): 12 s on 4 vCPUs (AMD EPYC).", "The learned potential PET-OMat, screening and relaxations of candidate slabs, 6 runs: from 12 s (at most 128 atoms) to 6.1 min (at most 200 atoms, 7 faces) on 16 vCPUs, summing to 16 min.", "r²SCAN+U single point, 12 runs: from 12 s (26 atoms, 72 k-points) to 15 min (78 atoms, 100 k-points, cell with vacuum) on 16 vCPUs, summing to 51 min.", "r²SCAN+U single point, 3 runs (26 atoms): from 15 s (48 k-points) to 51 s (105 k-points) on 4 vCPUs (AMD EPYC), summing to 1.7 min.", "r²SCAN+U single point, 7 runs (cell with vacuum): from 38 min (182 atoms, 8 k-points) to 3.0 h (182 atoms, 30 k-points) on 32 vCPUs, summing to 13 h.", "r²SCAN+U single point, with its SCF unconverged, 6 runs (cell with vacuum): from 18 min (156 atoms, 8 k-points) to 80 min (156 atoms, 40 k-points) on 32 vCPUs, summing to 4.4 h.", "r²SCAN+U single point, out of memory, 2 runs (156 atoms, 40 k-points, cell with vacuum): 28 to 62 s each on 32 vCPUs.", "r²SCAN+U relaxation in a fixed cell, 4 runs (cell with vacuum): from 6.8 min (78 atoms, 6 k-points, 10 steps) to 37 min (130 atoms, 12 k-points, 7 steps) on 16 vCPUs (AMD EPYC), summing to 86 min.", "r²SCAN+U single point with band energies, 2 runs (130 atoms, 15 k-points, bands at 18 k-points, cell with vacuum): 6.3 to 10 min each on 32 vCPUs (AMD EPYC).", "r²SCAN+U single point with band energies (26 atoms, 48 k-points, bands at 1 k-point): 18 s on 4 vCPUs (AMD EPYC).", "HSE06 single point with band energies (26 atoms, 48 k-points, bands at 1 k-point): 38 s on 16 vCPUs (AMD EPYC).", "HSE06 single point, 2 runs (78 atoms, 6 k-points, cell with vacuum): 21 to 26 min each on 16 vCPUs (AMD EPYC).", "Together these used 625 vCPU-hours.", "These runs were for 7 cuts of its faces together."]}}